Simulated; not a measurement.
{"formula": "YSc3", "space_group": "Cmcm", "property": "Bader charges", "method": {"name": "r²SCAN, with Bader's analysis of the density", "program": "our DFT code", "known_error": "In our tests on over 100 crystals, our DFT code's and VASP's mean charges of an element differed by 0.01 e in the median, and by about 0.3 e at most, in perchlorates, where our DFT code's match a calculation with all the electrons."}, "notes": ["A Bader charge is not an oxidation state: in a salt it's usually smaller, and in an alloy it also counts how the atoms share the space.", "Our own script averages the atoms' charges, and gives any maximum of the density on a bond between two like atoms of a non-metal or metalloid to those atoms.", "Electrons between the atoms, as in an electride, count as an atom's unless the density has a maximum there.", "The remaining notes are on the crystal's structure and ground state.", "r²SCAN can give a metal moments that are too large, or that the real one lacks, and can choose the wrong order."], "caution": "Some of these results are doubtful; see the notes after them.", "values": {"mean_charges_e": {"Y": null, "Sc": null}, "mean_basin_volumes_Å3": {"Y": 26.1, "Sc": 25.7}, "electrons_outside_the_atoms_per_formula_unit": null}, "structure": {"cell": {"a": 6.767, "b": 11.713, "c": 5.457}, "sites": [["Y", "4c", 0, 0.0863, 0.25], ["Sc", "4c", 0, 0.5844, 0.25], ["Sc", "8g", 0.2468, 0.3319, 0.25]], "relaxed_in": "r²SCAN", "starting_structure": "a calculated one from the Alexandria database"}, "ground_state": {"method": "r²SCAN", "program": "our DFT code", "energy_above_hull_meV_per_atom": 35, "magnetic_order": "ferromagnetic"}, "notes_on_the_results": {"notes": ["The density has maxima away from the nuclei, whose 0.58 electrons per formula unit belong to no atom.", "Some are so faint that a small change of the density could remove them. Y has +0.42 e with them and about +0.26 without and Sc has +0.05 e with them and about −0.09 without, so these charges are not settled.", "The basins leave out 5% of the cell, where the density is under 0.001 electrons per bohr³ or belongs to no atom.", "The remaining notes are on the crystal's structure and ground state.", "Another structure of this formula, one built by analogy with a form of Lu₃Y, in space group P6_3/mmc, lies 11 meV per atom below the crystal."]}, "run_times": {"this_property": ["Our DFT code, r²SCAN single point with Bader charges (8 atoms, 432 k-points, spin-polarised): 46 s on 16 vCPUs (Intel Xeon)."]}}